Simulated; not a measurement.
{"formula": "CaSb2S4", "space_group": "C2", "property": "effective masses", "method": {"name": "r²SCAN+rVV10 without spin–orbit coupling or phonons, as the bare bands' conductivity masses, averaged over each edge's carriers at 300 K", "program": "The DFT code and BoltzTraP2 26.3.1", "known_error": "In our tests against HSE06 with spin–orbit coupling, r²SCAN's mean masses were 8% off for the electrons of 12 semiconductors and 13% off for the holes of nine, which were mostly too light."}, "notes": ["A carrier's mass is the harmonic mean over directions.", "The distance to the next band is the least at one k-point, among the states within 0.1 eV of the edge.", "Spin–orbit coupling on its heavy atoms can change the masses markedly.", "Coordinates of k are in the reciprocal axes of the conventional cell.", "The remaining notes are on the crystal's structure and ground state.", "The gap in r²SCAN+rVV10 is typically 20 to 30% too narrow, by our tests."], "values": {"electron_mass_mₑ": 0.77, "electron_masses_by_direction_mₑ": {"along b": 0.4, "at 5° from a": 1.1, "at 5° from the normal to the ab plane": 2.1}, "electron_density_of_states_mass_mₑ": 2.5, "effective_density_of_conduction_states_at_300_K_per_cm3": 9.8e+19, "conduction_bottom_at": "zone-boundary point k = (0.5, 0.5, −0.5)", "distance_to_the_next_conduction_band_eV": 0.35, "hole_mass_mₑ": 1.1, "hole_masses_by_direction_mₑ": {"at 16° from c": 0.78, "along b": 0.9, "at 16° from the normal to the bc plane": 3.6}, "hole_density_of_states_mass_mₑ": 2.0, "effective_density_of_valence_states_at_300_K_per_cm3": 7.1e+19, "valence_top_at": "zone-boundary point k = (0.5, 0.5, −0.5)", "distance_to_the_next_valence_band_eV": 0.47}, "structure": {"cell": {"a": 12.26, "b": 9.383, "c": 8.591, "beta": 134.21}, "sites": [["Ca", "2a", 0, 0, 0], ["Ca", "2b", 0, 0.1527, 0.5], ["Sb", "4c", 0.0034, 0.4958, 0.7312], ["Sb", "4c", 0.2135, 0.8089, 0.6983], ["S", "4c", 0.0356, 0.8762, 0.7305], ["S", "4c", 0.0602, 0.2479, 0.8652], ["S", "4c", 0.1932, 0.4167, 0.6494], ["S", "4c", 0.193, 0.5497, 0.2411]], "relaxed_in": "r²SCAN+rVV10", "starting_structure": "a calculated one from the Alexandria database"}, "ground_state": {"method": "r²SCAN+rVV10", "program": "dft", "energy_above_hull_meV_per_atom": 69, "magnetic_order": "none"}, "notes_on_the_results": {"notes": ["The valence band comes within 0.02 eV of its top at the zone-boundary point k = (0.5, 0.5, −0.5) too.", "The remaining notes are on the crystal's structure and ground state.", "The crystal's relaxation began in space group P1 with 14 atoms in the primitive cell, and ended within 0.03 Å of the higher symmetry of space group C2."]}, "run_times": {"this_property": ["r²SCAN+rVV10 single point with band energies, 5 runs (14 atoms, 3×3×3 k-mesh): from 19 s (bands at 92 k-points) to 35 s (bands at 320 k-points) on 16 vCPUs (AMD EPYC), summing to 2.2 min.", "BoltzTraP2, band interpolation and Boltzmann transport (14 atoms, 3 bands, 623 irreducible k-points): 7 s on 4 vCPUs (AMD EPYC).", "Together these used 36 vCPU-minutes."]}}